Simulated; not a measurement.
{"formula": "MoS2", "space_group": "P6_3/mmc", "property": "point defect", "of": {"defect": "In on Mo's site"}, "method": {"name": "HSE06 supercell at one k-point, with the atoms relaxed from where r²SCAN+rVV10 left them after a search in PBEsol, and corrected for its size, with r²SCAN+rVV10's changes of energy in a larger supercell of 114 atoms", "program": "VASP 6.6.1, with our DFT code for the band gap and the permittivities, and pydefect 0.10.1 for the correction", "known_error": "This sort of defect wasn't checked systematically, but donors' levels deeper than 0.1 eV were 0.3 eV from measured ones on average, and anion vacancies' 0.5 eV; those tests had no larger supercell and no relaxation in the hybrid. This method failed a later check on impurities of many sorts, though it would have passed without the cases in Ge. It missed 11 of 52 measured levels, and we allowed at most a fifth. With each missed one put at a band edge, it was off by 17% of the gap on average, and a guess of mid-gap by 24%. That leaves out 54 more, which it hadn't settled or hadn't been run for. Of the 33 in hosts other than Ge it missed 2, and was off by 9%, against that guess's 24%."}, "notes": ["Charges from +1 to −1 were calculated, in a supercell of 54 atoms whose images lie 9.5 Å apart. There, at one mean-value k-point, away from Γ, VASP relaxed eleven defect structures with PBEsol, and then, with r²SCAN+rVV10, the best at each charge that the defect held. A relaxation stops, often at its first step in the second functional, once it is predicted to gain under 4 meV more in the first or 8 meV in the second, and that gain is counted. One that runs out of steps may have up to 50 meV left. The size correction (after Kumagai and Oba) uses a static permittivity of 5.8 to 14.8 by axis.", "No charge more negative than −1 was calculated, though it may reach one, so a level may be missing. This In has three valence electrons fewer than the Mo that it replaces, so the defect could take electrons as far as a charge of −3, and may well have further acceptor levels. Only the nearest neighbours are listed, so longer bonds may be left out."], "caution": "Some of these results are doubtful; see the notes after them.", "structure": {"cell": {"a": 3.173, "c": 12.435}, "sites": [["Mo", "2c", "1/3", "2/3", 0.25], ["S", "4f", "1/3", "2/3", 0.6249]], "relaxed_in": "r²SCAN+rVV10", "starting_structure": "a measured one from the Crystallography Open Database"}, "values": {"host_band_gap_eV": 1.45, "stable_charges": [0, -1], "further_charges_may_be_stable": true, "transition_levels": [{"charges": "0/-1", "above_valence_band_eV": 0.45, "below_conduction_band_eV": 1.0}], "capture_of_a_carrier": {"charge_before": 0, "captures": "electron", "zero_phonon_line_eV": 1.0, "relaxation_energy_eV": 0.04, "mean_phonon_energy_meV": null, "huang_rhys_factor": null, "classical_barrier_to_nonradiative_capture_eV": null, "emission_peak_if_radiative_eV": 0.96, "emission_width_at_300_K_eV": 0.11}}, "ground_state": {"method": "r²SCAN+rVV10", "program": "our DFT code", "energy_above_hull_meV_per_atom": 0, "magnetic_order": "none"}, "notes_on_the_results": {"notes": ["VASP then relaxed the perfect cell and three of the defect's structures in HSE06, on the same lattice but without dispersion forces. The perfect cell's atoms moved by up to 0.02 Å, which gained 0.19 eV, and the defect's structures were given the same moves beforehand. The valence-band top is the perfect cell's highest level, moved by r²SCAN's step from its k-point to the true top. The gap of 1.45 eV is HSE06's by our DFT code on r²SCAN's structure, less the 0.02 eV by which relaxing narrowed it at the cell's k-point.", "With r²SCAN+rVV10, VASP also relaxed the states that are stable or nearly so in a larger supercell, of 114 atoms whose images lie 13.8 Å apart, and corrected them likewise. That changed their energies by +0.02 eV at +1, −0.07 eV at 0 and −0.11 eV at −1. HSE06 wasn't run in that cell, and its energies at those charges are given the same changes.", "As the Fermi level rises through the gap, the defect's charge goes from 0 to −1. (0/−1) lies 0.45 eV above the valence-band top and 1.00 eV below the conduction-band bottom. No positive state was found to be stable in the gap (though the crossing (+1/0) lies only 0.46 eV inside the valence band).", "Counting from the valence-band top, the study from r²SCAN+rVV10's energies, in HSE06's gap of 1.47 eV on r²SCAN's structure, has (0/−1) at 0.43 eV.", "At a charge of −1, it has 6 S at 2.54 to 2.56 Å, where Mo had 6 S at 2.39 Å. At a charge of 0, with one unpaired electron and 88% of the atoms' spin on six Mo, it has 6 S at 2.55 Å, where Mo had 6 S at 2.39 Å.", "The defect's own relaxation in HSE06 gained 0.03 eV at +1, 0.01 eV at 0 and 0.01 eV at −1.", "At a charge of 0 the defect can capture an electron from the conduction-band bottom, which frees 1.00 eV. The atoms then move, by 0.9 amu^½ Å in mass-weighted distance, and give 0.04 eV to phonons, so the emission peaks at 0.96 eV. They relax too little within the cell for the phonons' energy to be told from noise, but by a classical estimate the band is 0.11 eV wide at half its height at 300 K. As it came, that energy is 33 meV, for a Huang–Rhys factor of 1.3, which is only for information. The two states' parabolas cross 5.3 eV up, which is the classical barrier to capture without light. Any error in HSE06's gap passes into these energies. With so little relaxation the barrier can't be told from noise either. In our one test, HSE06 put the emission of C in GaN 0.6 eV too low.", "Not every starting structure settled in the search for a distortion that traps a hole at a charge of −1, so a lower state at a charge of 0 may have been missed.", "In r²SCAN another spin lay about as low at a charge of −1. The hybrid wasn't run with that spin, so such a charge may be more stable than it seems here.", "The functionals r²SCAN+rVV10, HSE06 and DD-RSH-CAM agree that this defect can turn negative (an acceptor level), and that it is stable at a charge of 0 and −1. A level counts here however deep it is, and needn't dope the crystal. Further charges may be stable in each. The one level that can be compared is (0/−1): r²SCAN+rVV10, HSE06 and DD-RSH-CAM put it 29%, 31% and 31% of the way up their gaps, and differ by 2% of the gap. These results aren't independent: each hybrid starts from r²SCAN+rVV10's structures and spins and tries no other charge, and r²SCAN+rVV10 takes HSE06's band edges.", "Across a series of dopants on Mo's site in this crystal, r²SCAN+rVV10, HSE06 and DD-RSH-CAM agree on the trend of the levels that all three give as values. Among 20 dopants, 224 pairs of those levels have the same charges and lie at least 5% of the gap apart in some functional, and all three put 224 of these pairs in the same order. That leaves out any level that one of them doesn't settle, on which they may agree less. On whether a dopant can turn positive, negative, both or neither anywhere in the gap, they agree for 19 of the 20 whose stable charges all three give.", "The remaining notes are on the crystal's structure and ground state.", "At its size, the gap in r²SCAN+rVV10 is typically 20 to 40% too narrow, by our tests, and can be under half the real one."]}, "run_times": {"this_property": ["Our DFT code, r²SCAN single point, 2 runs (6 atoms): 4 s (98 k-points) and 9 s (432 k-points) on 4 vCPUs (Intel Xeon).", "Our DFT code, r²SCAN single point with band energies, 4 runs (6 atoms): from 7 s (98 k-points, bands at 8 k-points) to 11 s (98 k-points, bands at 79 k-points) on 4 vCPUs (Intel Xeon), summing to 34 s.", "Our DFT code, HSE06 single point with band energies (6 atoms, 243 k-points, bands at 4 k-points): 47 s on 16 vCPUs (Intel Xeon).", "Our DFT code, r²SCAN DFPT Γ-point phonons, permittivity and Born charges with their ground state (6 atoms, 243 k-points, further k-points of its own for the field's response): 12 s on 16 vCPUs (Intel Xeon).", "pydefect, finite-size charge corrections, 18 runs: 2 to 3 s each on 4 vCPUs (AMD EPYC), summing to 44 s.", "Its runs, timed or not, include those on the perfect crystal, and the semilocal search for the defect's structures."]}}